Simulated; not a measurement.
{"subject": "2H-MoTe₂ with Sb on 6.25% of the Te sites (1.6×10²¹ cm⁻³)", "series": ["Dopants on 6.25% of the Te sites of 2H-MoTe₂ (1.6×10²¹ cm⁻³)", "Sb on Te in 2H-MoTe₂"], "host": {"name": "2H-MoTe₂", "space_group": "P6_3/mmc", "conventional_vectors_ang": {"a": [3.542, 0.0, 0.0], "b": [-1.771, 3.068, 0.0], "c": [0.0, 0.0, 14.181]}, "about": "Its lattice was relaxed beforehand in our DFT code, with r²SCAN+rVV10. It's the bulk layered crystal, and not a monolayer. Where the cell has several layers, only one holds a dopant.", "conduction_edge_at": "0.58 of the way from Γ to K", "valence_edge_at": "Γ"}, "cell": {"about": "One neutral dopant in a periodic cell with the undoped lattice, so the dopants form an ordered array, all of them substitutional, with no pairs, clusters or compensating defects. It doesn't show whether so much can be dissolved, or how much of it would be active in a real sample. In particular, one neutral dopant can't form a negative DX centre by taking another's electron.", "formula": "Mo8Te15Sb", "nearest_dopants_apart_ang": 7.1, "vectors_ang": [[3.542, -6.135, 0.0], [-3.542, -6.135, 0.0], [0.0, 0.0, -14.181]]}, "structure": {"method": "r²SCAN+rVV10 in VASP 6.6.1 (our patched build), on a k-mesh of 4×4×4, shifted off Γ, with our own optimiser. PBEsol first relaxed 6 starts with no symmetry in a cell of 72 atoms: the dopant on its site, with its neighbours moved out or in, with a bond broken in either of two ways, and shaken. r²SCAN+rVV10 then relaxed the lowest few there, each with the symmetry that it nearly had, and the best once more with no symmetry and a bond stretched. The lowest, and up to three others that might be lower at this concentration, were then relaxed in this cell. A form with less symmetry is taken only if it's lower by about 0.03 eV. In r²SCAN+rVV10, a dopant whose valence differs from the replaced atom's began with a moment, and unless one is given lost it, or was lower without it. A hybrid's own relaxation, which wasn't run, might trap a carrier that this leaves free.", "site": "Te site, beside 3 Mo", "point_group": "3m", "keeps_the_site's_symmetry": true, "dopant's_move_ang": 0.11, "bonds_ang": ["Mo 2.736", "Mo 2.736", "Mo 2.736"], "the_replaced_atom's_bonds_ang": ["Mo 2.722", "Mo 2.722", "Mo 2.722"], "atoms_near_the_dopant_ang": ["Sb 0.000 0.000 0.000", "Mo 0.000 2.047 1.815", "Mo -1.773 -1.024 1.815", "Mo 1.773 -1.024 1.815"]}, "lattice_strain": {"method": "r²SCAN+rVV10 in VASP 6.6.1 (our patched build): the doped cell's stress, less the undoped cell's and corrected for the plane waves' cutoff and the forces left on its atoms, over the host's stiffness. This is the strain that would free the cell, to first order, averaged over the dopant's orientations. It includes the free carriers' own effect. The bands below are at the undoped lattice, and the gap's further change is the undoped host's under this strain, in r²SCAN+rVV10.", "known_error": "Against measured lattices, for 17 dopants in Si, Ge, diamond, GaAs, GaSb and two oxides, the median error in the strain over the dopants' density was 0.25 Å³, or 9%, with every sign right, which passed our check. In those oxides, Nb's in SrTiO₃ was 1% too large, and Sn's in In₂O₃ 37% too small. It has no layered host. ", "mean_linear_strain_percent": -0.46, "by_axis_percent": {"across c": 0.299, "along c": -1.979}, "linear_strain_over_the_dopants'_density_ang3": -2.84, "gap's_further_change_eV": -0.112}, "bands": {"method": "Each method is a self-consistent run in VASP 6.6.1 (our patched build) on the structure above, with a Gaussian smearing of 0.08 eV and no spin–orbit coupling. Our own script unfolds its orbitals by projecting them on the host's Bloch states. A doped cell's band edge is where most of the weight of the host's edge state has gone, so the dopant's own states may lie in the gap beyond it. Where the dopant splits degenerate states, an edge or valley is the mean of those that fold onto one k-point of the cell. Changes are from the same cell with no dopant, and an edge's own shift is against the mean potential at the cores of the host's atoms beyond the dopant's neighbours. A share on an atom is that of the weight within all the atoms' spheres. Carriers count as free where over half of their orbital (or 35%, if that gives a whole number of them) lies on the host's few states nearest the edge, or nearly all on its nearest dozen, and the edge itself holds some. Two filled orbitals that share one such state evenly count as one. The plane waves reach 330 eV, with the PAW files Mo_sv, Sb_GW and Te_GW. The undoped host's Fermi surface for that many carriers comes from fine k-meshes of its primitive cell, in the same method, at 0 K, and gives the rigid bands' values. The unfolded band's shift and slope at 4 pairs of k-points then give the values with the dopant, and those with the same carriers in a uniform background in its place. Those points lie away from the array's Bragg planes, on HSE06's surface for the nearest of 0.5, 1, 2 or 3 carriers in the cell. An ordered array also slows an orbital just by mixing in the host's states that it folds nearby, as a random alloy wouldn't. So the slope is divided by that which the same mixture of up to 14 of the nearest would have in the rigid bands. The Fermi level and the edges keep the array's repulsion between those states, except among nearly level ones, whose mean is taken. The optical mass is ne²/ε₀ωp², with ωp unscreened, so a measured plasma edge lies lower by about √ε∞. It has no enhancement by phonons. None of these functionals has the carriers' dynamical screening, which narrows a real doped crystal's gap, and only the hybrid has part of their exchange. The absorption edge is the lowest vertical transition that the carriers don't block, whether or not it's allowed, with no excitons or band tails. The band that holds no carriers is taken to shift as its edge does. Levels are from the doped cell's valence edge, and their ranges are over the k-points that were run. The dopant's own are the states with over a quarter of their weight on it, within the energies that were looked at. For these levels, an edge that isn't well defined is taken as the undoped cell's, aligned by the potential at the cores, or, in a cell with no free carriers or partly filled band, as its lowest empty level, if that is higher.", "known_error": "The masses missed our check against measured plasma energies: for 10 pairs of host and dopant, HSE06's median error was 32%, and the meta-GGAs' 19 to 34%. In HSE06, Mo in In₂O₃ got no mass, and counts as a miss. P in Ge was within 1%, Sn in In₂O₃ about 10% too light, C in GaAs 45% too heavy, and Nb in SrTiO₃ 65% too light. Two labs' masses for Al in ZnO themselves differ by a factor of 1.8. The rise of the absorption edge, or of the Fermi level over the valence edge, missed our check: for 10 donors in oxides and GaN, HSE06's was always above the measured one, by a median of 0.24 eV, or 82%, and the meta-GGAs' by 0.23 to 0.29 eV. It had the right order in 39 of the 41 pairs of one lab's samples that differ by over 0.05 eV. The gap's narrowing by carriers missed our check: for Si in β-Ga₂O₃ and Zn in GaAs, HSE06 gave only about 12% of that inferred from measurements, and the meta-GGAs about 5%. Which of a dopant's carriers are bound, and its own levels, weren't checked against measurements, and one dopant in a cell can't be a mixture of charge states. Mo on 6.25% of In₂O₃'s In sites has no free electrons here in HSE06, though measured Mo-doped films have 2 to 5×10²⁰ cm⁻³. In our tests on F in ZnO and Al in Si, a cutoff of 620 eV with finer grids moved the meta-GGAs' change of gap, Fermi level and mass by at most 1%. For Al in 54 atoms of Si, a finer k-mesh moved HSE06's by 3%, 1% and under 1%. The array's shape matters. For 147 dopants in two shapes of cell, scaled to one concentration, r²SCAN's change of gap differed by a median of 0.012 eV (28% of it), and for one in ten by over 0.04 eV, or more than its own size. Between two shapes of cell, for 120 donors and acceptors in r²SCAN, the dopant's effect on the Fermi level differed by a median of 0.006 eV (2% of its depth), and for one in ten by over 0.04 eV (9%). Its effect on the mass differed by under 4% of the mass for nine in ten. ", "HSE06, a screened hybrid": {"k_mesh": "3×3×3, through Γ", "spin": "It was run without spin.", "outcome": "The dopant mixes so strongly with the host's valence band that its holes are neither clearly free nor clearly bound, so they are given no number, Fermi level or mass.", "undoped_gap_eV": 1.181, "conduction_edge": {"shift_eV": 0.062, "weight_kept_percent": 96, "on_the_dopant_percent": 1.2}, "valence_edge": {"note": "It isn't well defined, since the dopant spreads its weight over levels that lie well apart.", "split_between": [{"shift_eV": -0.365, "weight_percent": 29}, {"shift_eV": 0.406, "weight_percent": 66}]}, "next_valleys": [{"band": "conduction", "at": "K", "from_the_edge_when_undoped_eV": 0.175, "change_eV": 0.009}, {"band": "valence", "at": "K", "from_the_edge_when_undoped_eV": 0.054, "change_eV": null}], "impurity_bands_in_the_gap": [{"mean_eV": 0.1, "range_eV": [-0.03, 0.41], "filled_percent": 50, "on_the_dopant_percent": 16, "on_its_neighbours_percent": 31, "can_hold_electrons": 2}], "energies_looked_at_eV": [-1.1, 2.6]}, "r²SCAN, a meta-GGA": {"k_mesh": "6×6×6, shifted off Γ", "spin": "It was started with a moment, and lost it.", "outcome": "The dopant mixes so strongly with the host's valence band that its holes are neither clearly free nor clearly bound, so they are given no number, Fermi level or mass.", "undoped_gap_eV": 0.878, "conduction_edge": {"shift_eV": 0.06, "weight_kept_percent": 94, "on_the_dopant_percent": 1.0}, "valence_edge": {"note": "It isn't well defined, since the dopant spreads its weight over levels that lie well apart.", "split_between": [{"shift_eV": -0.324, "weight_percent": 26}, {"shift_eV": 0.302, "weight_percent": 69}]}, "next_valleys": [{"band": "conduction", "at": "K", "from_the_edge_when_undoped_eV": 0.139, "change_eV": 0.016}, {"band": "valence", "at": "K", "from_the_edge_when_undoped_eV": 0.071, "change_eV": null}], "impurity_bands_in_the_gap": [{"mean_eV": 0.05, "range_eV": [-0.18, 0.3], "filled_percent": 51, "on_the_dopant_percent": 13, "on_its_neighbours_percent": 38, "can_hold_electrons": 2}], "energies_looked_at_eV": [-1.0, 2.2]}, "TASK, a meta-GGA made for band gaps": {"k_mesh": "6×6×6, shifted off Γ", "spin": "It was started with a moment, and lost it.", "outcome": "Each dopant gives 1 free hole to the host's valence band, or 1.6×10²¹ cm⁻³.", "undoped_gap_eV": 1.085, "gap_change_eV": -0.262, "conduction_edge": {"shift_eV": 0.055, "weight_kept_percent": 93, "on_the_dopant_percent": 0.9}, "valence_edge": {"shift_eV": 0.317, "weight_kept_percent": 70, "on_the_dopant_percent": 14.0, "split_between": [{"shift_eV": -0.376, "weight_percent": 24}, {"shift_eV": 0.317, "weight_percent": 70}]}, "next_valleys": [{"band": "conduction", "at": "K", "from_the_edge_when_undoped_eV": 0.027, "change_eV": 0.022}, {"band": "valence", "at": "K", "from_the_edge_when_undoped_eV": 0.038, "change_eV": 0.115}], "free_holes": {"with_the_dopant": {"optical_mass_in_electron_masses": 1.48, "unscreened_plasma_energy_eV": 1.23}, "undoped_in_a_uniform_background": {"gap_change_eV": 0.007, "fermi_level_below_the_valence_edge_eV": 0.234, "absorption_edge's_rise_eV": 0.208, "optical_mass_in_electron_masses": 1.28, "unscreened_plasma_energy_eV": 1.32}, "undoped_with_rigid_bands": {"fermi_level_below_the_valence_edge_eV": 0.224, "absorption_edge's_rise_eV": 0.19, "optical_mass_in_electron_masses": 1.26, "optical_mass_by_axis": {"across c": 1.0, "along c": 2.51}, "unscreened_plasma_energy_eV": 1.33, "states_at_the_fermi_level_per_eV_cm3": 1.6e+22}}, "band_at_the_fermi_surface": {"slope_over_the_undoped_band's": 0.85, "at_each_pair_of_k_points": [0.83, 0.82, 0.88], "with_only_the_seven_nearest_put_down_to_the_array": 0.84, "with_the_array's_own_slowing": 0.69, "weight_kept_percent": 56, "on_the_dopant_percent": 7.8, "mostly_in_its_shell": "p", "on_the_replaced_atom_when_undoped_percent": 1.2}, "notes": ["At some of the sampled k-points the unfolded band isn't well defined, and the values rest on the others.", "It's given no Fermi level with the dopant, since in such layered cells the sampled k-points often disagree with the cell's own k-mesh. Its mass rests on the same points, and so is uncertain.", "The mass with the dopant is rough, and may change much with the cell, since the band keeps only 56% of its weight at the sampled k-points.", "It's given no absorption edge with the dopant, since the conduction band wasn't followed at that transition's k-point."]}, "LAK, a meta-GGA made for gaps and bonding": {"k_mesh": "6×6×6, shifted off Γ", "spin": "It was started with a moment, and lost it.", "outcome": "The dopant mixes so strongly with the host's valence band that its holes are neither clearly free nor clearly bound, so they are given no number, Fermi level or mass.", "undoped_gap_eV": 0.942, "conduction_edge": {"shift_eV": 0.061, "weight_kept_percent": 95, "on_the_dopant_percent": 1.0}, "valence_edge": {"note": "It isn't well defined, since the dopant spreads its weight over levels that lie well apart.", "split_between": [{"shift_eV": -0.328, "weight_percent": 26}, {"shift_eV": 0.327, "weight_percent": 68}]}, "next_valleys": [{"band": "conduction", "at": "K", "from_the_edge_when_undoped_eV": 0.171, "change_eV": 0.02}, {"band": "valence", "at": "K", "from_the_edge_when_undoped_eV": 0.025, "change_eV": null}], "valence_band_at_the_level_that_one_hole_for_each_dopant_would_reach": {"slope_over_the_undoped_band's": 0.82, "at_each_pair_of_k_points": [0.81, 0.79, 0.87], "with_only_the_seven_nearest_put_down_to_the_array": 0.82, "with_the_array's_own_slowing": 0.65, "weight_kept_percent": 55, "on_the_dopant_percent": 8.2, "mostly_in_its_shell": "p", "on_the_replaced_atom_when_undoped_percent": 1.2}, "impurity_bands_in_the_gap": [{"mean_eV": 0.08, "range_eV": [-0.15, 0.33], "filled_percent": 51, "on_the_dopant_percent": 13, "on_its_neighbours_percent": 39, "can_hold_electrons": 2}], "energies_looked_at_eV": [-1.1, 2.3]}}, "run_times": ["PBEsol relaxation of a doped cell in VASP, 6 runs (72 atoms): 1,284 to 2,183 s each on 8 vCPUs (AMD EPYC, Intel Xeon).", "r²SCAN+rVV10 relaxation of a doped cell in VASP, 2 runs (72 atoms): 2,480 to 6,928 s each on 32 vCPUs (AMD EPYC, Intel Xeon).", "r²SCAN+rVV10 relaxation of a doped cell in VASP (24 atoms): 853 s on 8 vCPUs (Intel Xeon).", "r²SCAN bands of the doped cell in VASP (24 atoms): 671 s on 16 vCPUs (AMD EPYC).", "r²SCAN+rVV10 relaxation of a doped cell in VASP (24 atoms): 449 s on 16 vCPUs (Intel Xeon).", "r²SCAN+rVV10 stress of the doped cell in VASP (24 atoms): 1,567 s on 16 vCPUs (Intel Xeon).", "r²SCAN+rVV10 stress of the undoped cell in VASP (24 atoms): 532 s on 16 vCPUs (AMD EPYC).", "r²SCAN bands of the doped cell in VASP (24 atoms): 600 s on 32 vCPUs (AMD EPYC).", "r²SCAN bands of the undoped cell in VASP (24 atoms): 347 s on 16 vCPUs (AMD EPYC).", "r²SCAN bands of the undoped cell with carriers in a uniform background in VASP (24 atoms): 326 s on 16 vCPUs (Intel Xeon).", "TASK bands of the doped cell in VASP (24 atoms): 698 s on 32 vCPUs (AMD EPYC).", "TASK bands of the undoped cell in VASP (24 atoms): 310 s on 16 vCPUs (Intel Xeon).", "TASK bands of the undoped cell with carriers in a uniform background in VASP (24 atoms): 365 s on 16 vCPUs (Intel Xeon).", "LAK bands of the doped cell in VASP (24 atoms): 575 s on 32 vCPUs (AMD EPYC).", "LAK bands of the undoped cell in VASP (24 atoms): 330 s on 16 vCPUs (Intel Xeon).", "LAK bands of the undoped cell with carriers in a uniform background in VASP (24 atoms): 311 s on 16 vCPUs (Intel Xeon).", "HSE06 bands of the doped cell in VASP (24 atoms): 3,349 s on 32 vCPUs (AMD EPYC).", "HSE06 bands of the undoped cell in VASP (24 atoms): 2,452 s on 32 vCPUs (AMD EPYC).", "HSE06 bands of the undoped cell with carriers in a uniform background in VASP (24 atoms): 2,208 s on 32 vCPUs (AMD EPYC)."]}